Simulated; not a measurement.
{"material": "amorphous SiO₂/largely crystalline HfO₂ with an oxide layer of 75% Al and 25% Pb", "family": "dipole layers between amorphous silica and largely crystalline hafnia", "design": {"dopant": "Pb", "codopant": "Al", "share": 75}, "added_cations_1e14_per_cm2": {"Al": 5.44, "Pb": 1.81}, "method": "Learned potentials made this structure. NEP89 quenched the two films, and PET-MAD relaxed them, and then, with every mass set to 25 u, melted the middle of the stack at 5000 K, held it at 3200 K for 4.5 ps, cooled it to 1400 K in 9 ps and then to 100 K, and relaxed it. r²SCAN at 500 eV (PAW, Γ point, dipole correction) then relaxed it for up to 12 steps, towards 0.12 eV/Å. Atoms tagged 0 stayed where the potentials put them, and those tagged 2 moved as one body. The undoped stacks' and crystalline oxides' values were calculated beforehand in the DFT code, with the same PAW files. A threshold shift is the vacuum step of a blank, which is the same stack with a layer of HfO₂, less this stack's.", "check_against_measurements": "This method missed its check: for six elements, differences between mean shifts were 0.32 V off, where 0.25 was allowed and predicting no change gives 0.44. That supports a large change's direction, and not its size. The other quantities are unchecked. Measured with Al alone, in other stacks: +40 mV for each 10¹⁴/cm² (Suarez-Segovia et al., IEEE Electron Device Letters), and +0.12 V for 0.56 nm of its oxide (Zheng et al., IEEE Transactions on Electron Devices, 2022). No measured shift was compared for Pb.", "limits": "There is no silicon channel, gate metal or fixed charge, and the layer was put at the interface by hand. The potentials have no explicit long-range electrostatics. PET-MAD's energies favour large dipoles more than r²SCAN's do, so it probably exaggerates differences between layers. The slab's free faces can set its gap. The melt's height is fixed by an assumed volume for each oxide, which the added thickness mostly repeats.", "note": "This is one small glass. Its step scatters from glass to glass by 0.6 to 1.2 V, depending on the layer, so only the mean of many is a prediction. A state's shares are as the DFT code divides it among the atoms, and another division would give other shares.", "zero_of_the_shifts": "The blank only adds HfO₂ to HfO₂, which should shift nothing, yet its vacuum step lies 0.26 ± 0.05 V from that of the stack with no layer, for an unknown cause. So the zero of these shifts is unsure by about that much, and those from the blank were mostly more negative than the measured ones. This layer's mean shift is negative from the blank and positive from the stack with no layer, so the calculation doesn't show which way it moves a threshold.", "threshold_shift_of_all_cells_V": {"mean": -0.208, "standard_error": 0.081, "cells": 128, "mean_from_the_stack_with_no_layer": 0.057}, "r2SCAN": {"vacuum_step_hafnia_less_silica_eV": -2.426, "slab_gap_eV": 3.568, "highest_filled_state_shares": {"O": 0.89, "Si": 0.01, "Hf": 0.02, "Al": 0.01, "Pb": 0.06}, "lowest_empty_state_shares": {"O": 0.39, "Si": 0.0, "Hf": 0.6, "Al": 0.0, "Pb": 0.0}, "threshold_shift_V": 1.678, "largest_force_left_eV_per_angstrom": 0.118, "dopants": {"Al": {"effective_coordination_number": 4.27, "oxygen_bond_angstrom": 1.806, "share_of_its_oxygens_on_Si": 0.25, "share_of_its_oxygens_on_Hf": 0.75}, "Pb": {"effective_coordination_number": 3.42, "oxygen_bond_angstrom": 2.366, "share_of_its_oxygens_on_Si": 0.12, "share_of_its_oxygens_on_Hf": 0.88}}, "Si_O_Si_bridges": 44, "oxygens_on_one_Si": 8, "O_O_bonds": 0}, "structure_from_the_learned_potentials": {"cell_angstrom": [10.5, 10.5, 28.0], "elements": "O Si Si O Si Si O O O O O O O O Si Si O Si O O Si O Si O O O O O O O O O Si Si Si Si O Si O O O O O O O O O Si Si Si O O Si O Si Si Si O O Si O Si O O O O O O O O Si O O O O Hf O Hf Hf O O Hf O O Hf O O O O O O O O O Hf O O O O Hf Hf O Hf Hf Hf O O Hf O Hf O O Hf Hf Hf O Hf O Hf Hf O Hf O O O O O O O O O O O O Hf O O Hf O O Hf Hf O O O Al O O Al Al Al Al O O O O O Pb Pb O Al O O", "tags": "0011110101001001111010101000011110000011100111111000010001011110000010012121122121112112222211121212122112222122222112121111111221211112222112121111111111111111111", "positions_angstrom": [[3.792, 8.636, 7.388], [7.759, 6.128, 5.655], [9.73, 1.098, 9.131], [6.667, 8.533, 11.249], [10.426, 8.772, 8.643], [1.473, 10.24, 10.583], [2.529, 9.743, 5.459], [4.31, 5.146, 9.595], [0.84, 8.974, 7.262], [9.661, 7.339, 8.746], [9.82, 1.981, 7.79], [0.315, 0.647, 5.77], [0.891, 8.848, 9.97], [5.934, 2.507, 5.364], [5.158, 8.145, 8.129], [7.202, 10.081, 11.165], [6.68, 0.41, 12.494], [3.146, 1.207, 8.835], [8.751, 10.141, 11.561], [5.305, 6.587, 7.747], [1.069, 1.201, 13.101], [7.894, 6.068, 7.266], [4.347, 5.258, 11.202], [7.062, 10.428, 5.318], [6.505, 0.316, 9.867], [6.581, 5.103, 5.206], [7.075, 1.338, 7.516], [5.059, 8.904, 5.081], [7.426, 7.683, 5.246], [4.776, 8.399, 9.646], [4.396, 9.229, 12.301], [8.803, 2.054, 10.031], [7.965, 3.435, 10.114], [0.003, 4.905, 5.794], [1.467, 10.311, 6.543], [2.9, 5.617, 5.588], [6.392, 8.9, 7.386], [5.436, 4.038, 5.672], [3.057, 4.404, 11.652], [4.434, 6.807, 11.651], [6.5, 2.956, 9.511], [0.161, 3.307, 5.64], [8.515, 2.015, 5.468], [5.603, 4.625, 11.962], [1.381, 10.306, 12.214], [0.592, 0.954, 9.97], [2.856, 2.573, 9.7], [6.782, 4.027, 12.858], [6.131, 1.507, 8.804], [7.073, 1.446, 5.898], [10.377, 5.223, 7.392], [4.625, 1.343, 8.096], [3.629, 8.592, 5.752], [8.633, 4.77, 9.389], [6.535, 8.962, 5.747], [9.963, 1.967, 6.17], [4.356, 5.309, 8.011], [1.544, 2.415, 12.133], [9.2, 5.596, 5.072], [2.891, 2.808, 11.336], [2.958, 0.017, 9.956], [5.061, 8.245, 11.218], [9.375, 10.041, 8.704], [1.372, 5.433, 5.12], [4.016, 4.548, 5.001], [2.956, 5.472, 7.213], [5.168, 4.098, 7.287], [2.117, 0.875, 7.617], [10.0, 1.342, 13.42], [3.246, 7.139, 5.18], [9.157, 5.873, 8.245], [4.942, 2.429, 16.152], [4.299, 7.488, 22.999], [9.292, 2.078, 18.305], [0.802, 10.302, 22.954], [2.357, 2.312, 18.869], [0.419, 6.207, 18.719], [0.801, 3.682, 21.464], [4.302, 8.934, 21.477], [6.129, 5.12, 17.136], [6.053, 5.097, 20.983], [2.331, 5.786, 18.901], [4.442, 9.092, 19.234], [2.254, 9.894, 16.716], [4.3, 3.681, 21.467], [6.255, 7.737, 18.194], [0.502, 8.964, 19.253], [6.053, 10.347, 20.993], [0.8, 5.047, 22.94], [7.799, 10.301, 22.954], [7.803, 5.048, 22.94], [2.551, 5.096, 20.984], [9.328, 9.598, 17.225], [2.475, 8.353, 14.425], [9.547, 0.198, 18.903], [7.798, 2.244, 22.995], [7.869, 9.493, 19.445], [7.798, 7.488, 22.998], [4.116, 1.934, 11.902], [6.05, 6.344, 22.57], [3.21, 1.098, 16.021], [4.299, 2.242, 22.998], [0.801, 8.935, 21.48], [4.375, 4.04, 17.275], [4.448, 8.892, 14.286], [2.552, 2.567, 21.182], [9.551, 7.821, 21.188], [7.801, 8.935, 21.478], [9.55, 10.347, 20.998], [6.546, 5.868, 19.043], [6.05, 7.82, 21.187], [2.55, 10.348, 20.995], [9.55, 6.342, 22.57], [9.549, 1.1, 22.579], [2.55, 6.343, 22.57], [2.47, 2.75, 16.929], [7.659, 9.245, 15.77], [0.801, 2.244, 22.994], [9.547, 4.512, 18.753], [6.05, 1.096, 22.576], [1.05, 0.856, 19.024], [9.846, 7.634, 17.657], [6.455, 10.219, 17.127], [4.027, 3.565, 19.188], [7.633, 3.2, 15.978], [6.141, 2.696, 13.667], [9.531, 4.688, 16.756], [9.55, 2.568, 21.184], [4.305, 10.3, 22.951], [4.603, 0.427, 14.508], [4.302, 5.047, 22.94], [3.575, 0.866, 18.233], [2.583, 7.722, 18.127], [0.994, 3.828, 19.334], [2.417, 9.745, 18.763], [9.552, 5.096, 20.982], [6.049, 2.568, 21.183], [7.799, 3.683, 21.465], [2.551, 7.822, 21.187], [0.665, 7.518, 16.17], [7.794, 5.264, 15.906], [2.551, 1.098, 22.577], [7.674, 4.082, 19.386], [0.801, 7.488, 22.998], [7.662, 0.726, 14.908], [6.269, 9.484, 18.699], [9.139, 9.32, 14.275], [6.304, 8.421, 14.601], [4.473, 7.671, 17.975], [8.623, 0.234, 13.299], [6.524, 2.027, 15.365], [2.335, 8.135, 16.202], [4.446, 6.149, 18.956], [7.891, 3.676, 11.728], [8.454, 6.349, 18.625], [2.853, 5.228, 17.087], [4.159, 7.995, 16.25], [9.692, 2.269, 16.032], [0.241, 7.838, 13.848], [8.408, 7.249, 16.152], [5.223, 1.241, 12.975], [1.93, 1.232, 14.493], [7.378, 5.031, 13.976]]}, "structure_after_r2SCAN": {"cell_angstrom": [10.5, 10.5, 28.0], "elements": "O Si Si O Si Si O O O O O O O O Si Si O Si O O Si O Si O O O O O O O O O Si Si Si Si O Si O O O O O O O O O Si Si Si O O Si O Si Si Si O O Si O Si O O O O O O O O Si O O O O Hf O Hf Hf O O Hf O O Hf O O O O O O O O O Hf O O O O Hf Hf O Hf Hf Hf O O Hf O Hf O O Hf Hf Hf O Hf O Hf Hf O Hf O O O O O O O O O O O O Hf O O Hf O O Hf Hf O O O Al O O Al Al Al Al O O O O O Pb Pb O Al O O", "tags": "0011110101001001111010101000011110000011100111111000010001011110000010012121122121112112222211121212122112222122222112121111111221211112222112121111111111111111111", "positions_angstrom": [[3.792, 8.636, 7.388], [7.759, 6.128, 5.655], [9.713, 1.092, 9.12], [6.67, 8.566, 11.261], [10.431, 8.773, 8.638], [1.475, 10.276, 10.554], [2.529, 9.743, 5.459], [4.283, 5.197, 9.592], [0.84, 8.974, 7.262], [9.671, 7.338, 8.753], [9.82, 1.981, 7.79], [0.315, 0.647, 5.77], [0.902, 8.873, 9.963], [5.934, 2.507, 5.364], [5.158, 8.145, 8.129], [7.194, 10.112, 11.115], [6.692, 0.506, 12.416], [3.145, 1.243, 8.814], [8.747, 10.198, 11.472], [5.305, 6.587, 7.747], [1.038, 1.32, 12.985], [7.894, 6.068, 7.266], [4.324, 5.338, 11.186], [7.062, 10.428, 5.318], [6.471, 0.308, 9.825], [6.581, 5.103, 5.206], [7.075, 1.338, 7.516], [5.059, 8.904, 5.081], [7.426, 7.683, 5.246], [4.779, 8.403, 9.638], [4.373, 9.352, 12.185], [8.787, 2.054, 10.015], [7.966, 3.441, 10.087], [0.003, 4.905, 5.794], [1.467, 10.311, 6.543], [2.9, 5.617, 5.588], [6.392, 8.9, 7.386], [5.436, 4.038, 5.672], [3.03, 4.489, 11.638], [4.422, 6.874, 11.684], [6.492, 2.963, 9.506], [0.161, 3.307, 5.64], [8.515, 2.015, 5.468], [5.606, 4.679, 11.864], [1.357, 10.383, 12.184], [0.587, 0.974, 9.935], [2.854, 2.646, 9.62], [6.777, 4.107, 12.778], [6.122, 1.521, 8.788], [7.073, 1.446, 5.898], [10.377, 5.223, 7.392], [4.625, 1.343, 8.096], [3.629, 8.592, 5.752], [8.634, 4.776, 9.382], [6.535, 8.962, 5.747], [9.963, 1.967, 6.17], [4.356, 5.309, 8.011], [1.514, 2.502, 11.99], [9.2, 5.596, 5.072], [2.886, 2.901, 11.248], [2.964, 0.078, 9.959], [5.064, 8.294, 11.201], [9.371, 10.035, 8.69], [1.372, 5.433, 5.12], [4.016, 4.548, 5.001], [2.956, 5.472, 7.213], [5.168, 4.098, 7.287], [2.117, 0.875, 7.617], [9.971, 1.479, 13.285], [3.246, 7.139, 5.18], [9.157, 5.873, 8.245], [4.898, 2.625, 15.994], [4.21, 7.781, 22.794], [9.226, 2.333, 18.117], [0.713, 10.595, 22.749], [2.28, 2.554, 18.675], [0.348, 6.445, 18.545], [0.712, 3.975, 21.259], [4.213, 9.227, 21.272], [6.027, 5.351, 16.948], [5.964, 5.39, 20.778], [2.267, 6.016, 18.691], [4.366, 9.36, 19.028], [2.236, 10.09, 16.513], [4.212, 3.974, 21.261], [6.184, 8.011, 17.974], [0.422, 9.225, 19.074], [5.964, 10.64, 20.788], [0.712, 5.341, 22.734], [7.71, 10.595, 22.749], [7.714, 5.342, 22.734], [2.462, 5.389, 20.778], [9.249, 9.806, 17.049], [2.414, 8.474, 14.244], [9.464, 0.442, 18.692], [7.71, 2.537, 22.79], [7.764, 9.772, 19.243], [7.71, 7.782, 22.793], [4.112, 2.041, 11.824], [5.961, 6.637, 22.364], [3.192, 1.309, 15.86], [4.21, 2.535, 22.792], [0.712, 9.229, 21.274], [4.281, 4.257, 17.038], [4.383, 9.042, 14.167], [2.463, 2.86, 20.977], [9.462, 8.114, 20.983], [7.712, 9.228, 21.273], [9.461, 10.641, 20.793], [6.453, 6.119, 18.831], [5.961, 8.114, 20.981], [2.461, 10.641, 20.79], [9.461, 6.636, 22.364], [9.46, 1.394, 22.373], [2.462, 6.637, 22.364], [2.431, 2.991, 16.742], [7.614, 9.42, 15.597], [0.712, 2.537, 22.789], [9.467, 4.731, 18.554], [5.961, 1.39, 22.371], [0.965, 1.101, 18.747], [9.784, 7.84, 17.466], [6.377, 10.536, 16.899], [3.931, 3.865, 18.97], [7.577, 3.39, 15.882], [6.144, 2.798, 13.597], [9.491, 4.92, 16.573], [9.461, 2.862, 20.979], [4.216, 10.593, 22.746], [4.564, 0.574, 14.388], [4.213, 5.341, 22.735], [3.508, 1.112, 18.067], [2.495, 7.962, 17.952], [0.919, 4.074, 19.13], [2.331, 9.983, 18.544], [9.463, 5.389, 20.777], [5.96, 2.862, 20.978], [7.711, 3.976, 21.26], [2.462, 8.115, 20.982], [0.593, 7.732, 15.989], [7.723, 5.457, 15.755], [2.462, 1.392, 22.372], [7.579, 4.329, 19.19], [0.712, 7.781, 22.793], [7.691, 0.912, 14.781], [6.184, 9.764, 18.456], [9.078, 9.451, 14.137], [6.24, 8.577, 14.465], [4.393, 7.918, 17.808], [8.598, 0.377, 13.174], [6.512, 2.14, 15.324], [2.266, 8.311, 16.018], [4.365, 6.444, 18.819], [7.909, 3.706, 11.699], [8.364, 6.567, 18.41], [2.804, 5.505, 16.868], [4.088, 8.158, 16.088], [9.668, 2.509, 15.838], [0.199, 7.98, 13.642], [8.351, 7.437, 15.982], [5.24, 1.365, 12.881], [1.892, 1.42, 14.37], [7.33, 5.188, 13.845]]}, "run_times": ["melt and quench of 2 cells with the learned potential PET-MAD, 64 runs (163 atoms): 2,264 to 5,360 s each on 4 vCPUs (AMD EPYC, Intel Xeon).", "r²SCAN relaxation, 128 runs (163 atoms): 98 to 851 s each on 16 vCPUs (AMD EPYC, Intel Xeon).", "HSE06 single point, 4 runs (163 atoms): 408 to 839 s each on 16 vCPUs (AMD EPYC, Intel Xeon)."]}